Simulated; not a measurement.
{"material": "amorphous Y₀.₆Al₀.₄O₁.₅ on 4H-SiC", "family": "amorphous insulators on GaN and silicon carbide", "design": {"channel": "4H-SiC", "host": "Y", "guest": "Al", "share": 0.4, "nitrogen": 0}, "what": "one cell of amorphous Y₀.₆Al₀.₄O₁.₅", "formula": "Al17Y25O63", "method": "Quenched from the melt with the learned potential PET-MAD, which also gave the vibrations, and relaxed with its cell in r²SCAN (our DFT code). The gap with vibrations is from one snapshot, so its difference from the gap at rest is noisy. A gap is at Γ. It passes over one filled level for every 20 anions, and up to as many empty ones that are spread over fewer than ten atoms. The optical permittivity is from r²SCAN in VASP.", "check_against_measurements": {"summary": "Barriers for holes were compared with 18 photoemission values from three groups, mostly of simple oxides on GaN. A change of insulator within one group's values was 0.63 eV off, against 1.03 eV for predicting no change, but among the metal oxides alone it was hardly better than predicting no change. Barriers for electrons failed the same check (1.6 eV off, no better than no change), and oxynitrides, the interface's own dipole and the other properties are unchecked.", "properties": {"barrier for holes": {"bar": "missed, with an error in a change of 0.63 eV, where 0.5 was allowed and predicting no change gives 1.03", "least_change_taken_as_resolved": "0.65 eV"}}, "failed": {"barrier for electrons": "an error in a change of 1.63 eV, against a bar of 0.50 and 1.60 for predicting no change"}}, "known_limit": "Against 12 measured cases on GaN and SiC, ten of this method's conduction edges were within about 0.8 eV, as often high as low. MgO's was about 3 eV too low, and that of an oxide of Al and Ti 1.5 eV too high. So a change in the barrier for electrons between insulators was no better than predicting none.", "caveats": ["By our own rule, a cell is partly crystallised if its cations' strongest Bragg peak is over half a perfect crystal's. Glassy ones have 0.15 to 0.4 of it, and some lie between.", "The hybrid's gaps of these glasses can miss those of real films by about 2 eV either way. Silica's is 9.9 eV against a measured 8.9 (Afanas'ev and Stesmans, 2000), and MgO's barriers on GaN are 2.3 eV for holes and 0.1 for electrons, against a measured 1.2 and 2.8 (Supardan and colleagues, 2019)."], "quench_ps": 13.8, "partly_crystallised": false, "density_g_cm3": 4.171, "optical_permittivity_zz": 3.297, "gap_ev": {"r2scan": 4.327, "hse06": 5.322, "dielectric_dependent_pbe0": 6.551, "dielectric_dependent_pbe0_with_vibrations": 6.367}, "cations": {"Al": {"anions_around": 4.176, "median_bond_angstrom": 1.779}, "Y": {"anions_around": 6.28, "median_bond_angstrom": 2.286}}, "largest_force_left_ev_angstrom": 0.043, "structure_from_learned_potential": {"lattice_angstrom": [[11.378, 0.0, 0.0], [0.0, 11.378, 0.0], [0.0, 0.0, 11.378]], "sites_fractional": [["Y", 0.1587, 0.7063, 0.476], ["O", 0.0123, 0.4449, 0.7658], ["Y", 0.2363, 0.5808, 0.9537], ["Y", 0.9436, 0.8313, 0.6502], ["Al", 0.0399, 0.986, 0.4342], ["Y", 0.8455, 0.2993, 0.7852], ["O", 0.726, 0.6174, 0.7843], ["Y", 0.6366, 0.8943, 0.0826], ["Y", 0.3211, 0.1675, 0.4524], ["O", 0.0771, 0.5986, 0.2644], ["Y", 0.4432, 0.0792, 0.9219], ["O", 0.0936, 0.8802, 0.5323], ["O", 0.3239, 0.0011, 0.3051], ["O", 0.8685, 0.8213, 0.8291], ["O", 0.1991, 0.2647, 0.5952], ["O", 0.4321, 0.3793, 0.7311], ["O", 0.8396, 0.7414, 0.3243], ["Al", 0.4706, 0.4429, 0.0651], ["O", 0.892, 0.9886, 0.4892], ["O", 0.5175, 0.74, 0.8859], ["Y", 0.542, 0.3606, 0.3577], ["Y", 0.6999, 0.6233, 0.2484], ["O", 0.0731, 0.3643, 0.1762], ["Al", 0.7442, 0.0662, 0.8937], ["Al", 0.1983, 0.9974, 0.2052], ["O", 0.3111, 0.0815, 0.0996], ["Y", 0.4218, 0.8324, 0.4542], ["O", 0.2367, 0.2815, 0.3163], ["O", 0.6848, 0.7044, 0.0484], ["O", 0.2194, 0.8627, 0.116], ["O", 0.8707, 0.1944, 0.2221], ["O", 0.9345, 0.7626, 0.0501], ["Y", 0.3647, 0.5117, 0.5827], ["O", 0.6249, 0.9705, 0.8958], ["Al", 0.5155, 0.0147, 0.6214], ["O", 0.6382, 0.0145, 0.5265], ["Y", 0.9941, 0.7678, 0.2244], ["Y", 0.8342, 0.3626, 0.317], ["Al", 0.4203, 0.0791, 0.2079], ["O", 0.2383, 0.5308, 0.749], ["O", 0.5389, 0.0591, 0.109], ["O", 0.5094, 0.1312, 0.7244], ["Al", 0.204, 0.8896, 0.9575], ["Al", 0.9346, 0.8808, 0.9543], ["O", 0.8543, 0.5161, 0.1855], ["Al", 0.5224, 0.6678, 0.03], ["O", 0.2051, 0.7521, 0.8854], ["O", 0.706, 0.9498, 0.2477], ["Al", 0.0386, 0.4097, 0.9159], ["O", 0.4043, 0.4896, 0.3963], ["O", 0.7983, 0.1043, 0.7569], ["O", 0.3892, 0.0076, 0.5346], ["O", 0.0968, 0.1298, 0.4312], ["Y", 0.9461, 0.1373, 0.0629], ["Y", 0.7834, 0.1373, 0.5599], ["O", 0.1069, 0.1306, 0.1788], ["O", 0.2791, 0.6157, 0.134], ["O", 0.7664, 0.4334, 0.9332], ["Y", 0.2344, 0.2578, 0.0748], ["Y", 0.7374, 0.8754, 0.422], ["Y", 0.6799, 0.1389, 0.2456], ["O", 0.7682, 0.7802, 0.5974], ["O", 0.981, 0.2698, 0.9308], ["O", 0.3274, 0.94, 0.8765], ["Y", 0.8338, 0.6194, 0.948], ["Al", 0.0063, 0.5036, 0.1608], ["O", 0.4339, 0.549, 0.9535], ["O", 0.5498, 0.5495, 0.1442], ["O", 0.4691, 0.2852, 0.523], ["O", 0.0053, 0.3291, 0.4016], ["O", 0.7503, 0.1978, 0.9751], ["Y", 0.6776, 0.6151, 0.5508], ["O", 0.0747, 0.9295, 0.2926], ["Al", 0.0863, 0.2437, 0.2942], ["Al", 0.5269, 0.2746, 0.6658], ["O", 0.7138, 0.2412, 0.4102], ["Al", 0.0592, 0.2544, 0.5292], ["O", 0.2944, 0.7502, 0.3346], ["Al", 0.3204, 0.7557, 0.1814], ["O", 0.1877, 0.3943, 0.9405], ["O", 0.1707, 0.5196, 0.5261], ["O", 0.9353, 0.2468, 0.6184], ["Y", 0.2567, 0.3206, 0.7719], ["O", 0.5141, 0.8682, 0.6727], ["O", 0.8307, 0.9871, 0.0026], ["Y", 0.3687, 0.7802, 0.7667], ["O", 0.466, 0.7839, 0.1256], ["O", 0.0651, 0.9625, 0.9565], ["O", 0.4836, 0.1801, 0.3043], ["O", 0.5494, 0.3486, 0.9719], ["Y", 0.5828, 0.4859, 0.8149], ["O", 0.0162, 0.5347, 0.0051], ["O", 0.5958, 0.7365, 0.4144], ["Al", 0.1016, 0.5372, 0.6704], ["O", 0.6709, 0.3285, 0.1824], ["O", 0.3208, 0.7222, 0.5773], ["Al", 0.692, 0.3315, 0.0279], ["O", 0.0302, 0.6685, 0.6354], ["O", 0.361, 0.3799, 0.1465], ["O", 0.6682, 0.3342, 0.6985], ["Y", 0.6655, 0.8039, 0.7776], ["O", 0.5255, 0.5909, 0.6522], ["O", 0.3094, 0.2047, 0.9025], ["Y", 0.2535, 0.479, 0.2836], ["O", 0.6964, 0.4937, 0.3954]]}, "structure_after_r2scan": {"lattice_angstrom": [[11.344, 0.098, 0.089], [0.098, 11.585, -0.113], [0.089, -0.113, 11.177]], "sites_fractional": [["Y", 0.1587, 0.7, 0.4738], ["O", 0.0102, 0.4488, 0.7697], ["Y", 0.2342, 0.5789, 0.9555], ["Y", 0.9436, 0.8312, 0.6467], ["Al", 0.0362, 0.9879, 0.4271], ["Y", 0.8466, 0.2938, 0.7901], ["O", 0.7275, 0.6154, 0.7758], ["Y", 0.6371, 0.8915, 0.0824], ["Y", 0.3211, 0.1636, 0.4512], ["O", 0.0765, 0.6024, 0.2735], ["Y", 0.438, 0.0689, 0.9178], ["O", 0.0853, 0.8727, 0.5153], ["O", 0.3174, 0.0106, 0.3019], ["O", 0.866, 0.8201, 0.829], ["O", 0.1966, 0.2612, 0.5975], ["O", 0.4344, 0.3808, 0.734], ["O", 0.84, 0.7451, 0.3155], ["Al", 0.4708, 0.4524, 0.0651], ["O", 0.8887, 0.9909, 0.4856], ["O", 0.5209, 0.748, 0.8914], ["Y", 0.54, 0.3583, 0.3575], ["Y", 0.7006, 0.6215, 0.2523], ["O", 0.0805, 0.3711, 0.1817], ["Al", 0.7429, 0.067, 0.8973], ["Al", 0.1966, 0.0028, 0.1989], ["O", 0.312, 0.0801, 0.0924], ["Y", 0.4224, 0.8257, 0.4579], ["O", 0.2398, 0.2812, 0.3169], ["O", 0.6888, 0.7019, 0.0468], ["O", 0.2218, 0.8648, 0.1133], ["O", 0.871, 0.196, 0.2198], ["O", 0.9358, 0.7619, 0.0475], ["Y", 0.3657, 0.5085, 0.5853], ["O", 0.6273, 0.9703, 0.8922], ["Al", 0.5133, 0.0109, 0.6212], ["O", 0.6403, 0.0127, 0.5314], ["Y", 0.0004, 0.7716, 0.222], ["Y", 0.8311, 0.3593, 0.3231], ["Al", 0.4196, 0.0784, 0.2044], ["O", 0.2369, 0.527, 0.7494], ["O", 0.5393, 0.0559, 0.1032], ["O", 0.5061, 0.13, 0.7228], ["Al", 0.2017, 0.885, 0.9538], ["Al", 0.9313, 0.8803, 0.9557], ["O", 0.8549, 0.5094, 0.198], ["Al", 0.5255, 0.6708, 0.0314], ["O", 0.207, 0.747, 0.8856], ["O", 0.6978, 0.9535, 0.2503], ["Al", 0.038, 0.4097, 0.9207], ["O", 0.4043, 0.4908, 0.3954], ["O", 0.8037, 0.1026, 0.7609], ["O", 0.3904, 0.0037, 0.5309], ["O", 0.0968, 0.1274, 0.4313], ["Y", 0.9502, 0.1351, 0.0593], ["Y", 0.7785, 0.1376, 0.5627], ["O", 0.1099, 0.1384, 0.1737], ["O", 0.278, 0.6195, 0.1367], ["O", 0.7716, 0.4342, 0.9344], ["Y", 0.2414, 0.261, 0.0755], ["Y", 0.7374, 0.8762, 0.4206], ["Y", 0.6802, 0.14, 0.2389], ["O", 0.7703, 0.7811, 0.5957], ["O", 0.9853, 0.2708, 0.9328], ["O", 0.3207, 0.9357, 0.8674], ["Y", 0.8385, 0.6198, 0.9396], ["Al", 0.0062, 0.5055, 0.1704], ["O", 0.4363, 0.556, 0.9507], ["O", 0.551, 0.5556, 0.144], ["O", 0.4641, 0.2847, 0.5242], ["O", 0.005, 0.327, 0.4055], ["O", 0.7502, 0.1998, 0.9783], ["Y", 0.6778, 0.6176, 0.5553], ["O", 0.0666, 0.941, 0.278], ["Al", 0.0894, 0.2475, 0.2937], ["Al", 0.5253, 0.2711, 0.6668], ["O", 0.709, 0.2387, 0.4107], ["Al", 0.0576, 0.2497, 0.5313], ["O", 0.2908, 0.759, 0.3362], ["Al", 0.3197, 0.7581, 0.1816], ["O", 0.1885, 0.3943, 0.9427], ["O", 0.1719, 0.5164, 0.5231], ["O", 0.932, 0.2433, 0.6201], ["Y", 0.2588, 0.3199, 0.7719], ["O", 0.5123, 0.866, 0.6708], ["O", 0.8282, 0.9883, 0.007], ["Y", 0.3723, 0.7704, 0.7672], ["O", 0.4673, 0.785, 0.1313], ["O", 0.0623, 0.9586, 0.9558], ["O", 0.4831, 0.1797, 0.3], ["O", 0.554, 0.3587, 0.9718], ["Y", 0.5869, 0.4826, 0.8134], ["O", 0.0157, 0.5349, 0.012], ["O", 0.5991, 0.7357, 0.4147], ["Al", 0.1008, 0.5363, 0.671], ["O", 0.6695, 0.3326, 0.1866], ["O", 0.3201, 0.7168, 0.5783], ["Al", 0.6942, 0.3365, 0.0302], ["O", 0.0332, 0.6694, 0.6388], ["O", 0.3632, 0.3863, 0.1462], ["O", 0.6686, 0.324, 0.698], ["Y", 0.6661, 0.8055, 0.7774], ["O", 0.5217, 0.5926, 0.6571], ["O", 0.318, 0.2076, 0.9011], ["Y", 0.2504, 0.4765, 0.2882], ["O", 0.6931, 0.4928, 0.4023]]}, "run_times": ["r²SCAN and HSE06 on the channel's crystal in our DFT code (8 atoms): 8 s on 16 vCPUs (Intel Xeon).", "melt, quench and vibrations of the glass with PET-MAD, 6 runs (105 atoms): 1,989 to 2,184 s each on 4 vCPUs (AMD EPYC).", "r²SCAN relaxation of the glass in our DFT code, 6 runs (105 atoms): 94 to 702 s each on 16 vCPUs (AMD EPYC, Intel Xeon).", "levels of the glass in our DFT code, once with HSE06 and twice with dielectric-dependent PBE0, 6 runs (105 atoms): 182 to 399 s each on 16 vCPUs (AMD EPYC, Intel Xeon).", "melt and quench of the insulator on the channel with PET-MAD, 10 runs (280 atoms): 709 to 1,714 s each on 16 vCPUs (AMD EPYC, Intel Xeon).", "r²SCAN relaxation of the stack in our DFT code, 10 runs (376 atoms): 167 to 367 s each on 16 vCPUs (AMD EPYC)."]}